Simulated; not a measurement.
{"formula": "W3MoS8", "space_group": "P-6m2", "property": "point defect", "of": {"defect": "W vacancy", "site": ["W", "1a", 0, 0, 0]}, "method": {"name": "r²SCAN+rVV10 supercell at one k-point, searched from several starting structures in PBEsol, corrected for its size, and set against HSE06's band edges, with the energies of the states that are stable or nearly so from a larger supercell of 228 atoms", "program": "VASP 6.6.1, with our DFT code for the band edges and the permittivity, and pydefect 0.10.1 for the correction", "known_error": "This sort of defect wasn't checked systematically, but donors' levels deeper than 0.1 eV were 0.4 eV from measured ones on average, and anion vacancies' 0.6 eV; formation energies were 0.5 eV off for Schottky and Frenkel pairs, nearly all in halides, and a like calculation of neutral oxygen vacancies was 0.8 eV off; those tests had no larger supercell."}, "notes": ["An element's sites are numbered in the order in which the structure lists them."], "caution": "Some of these results are doubtful; see the notes after them.", "values": {"host_band_gap_eV": 1.31, "stable_charges": [0, -1, -2], "transition_levels": [{"charges": "0/-1", "above_valence_band_eV": 0.37, "below_conduction_band_eV": 0.95}, {"charges": "-1/-2", "above_valence_band_eV": 0.96, "below_conduction_band_eV": 0.36}], "formation_energy_with_fermi_level_at_valence_band_top_eV": {"0": 4.06, "-1": 4.43, "-2": 5.39}, "formation_energy_with_fermi_level_in_mid_gap_eV": 3.78, "growth_for_these_energies": {"favours_the_defect": "most", "chemical_potentials_from_elements_at_0_K_eV": {"W": -2.75}, "in_equilibrium_with": ["elemental S", "solid MoS₂ from the Materials Project"]}, "opposite_growth": {"chemical_potentials_from_elements_at_0_K_eV": {"W": 0.0}, "in_equilibrium_with": ["elemental W"], "adds_to_formation_energy_eV": 2.75}, "unpaired_electrons": {"0": 0, "-1": 1, "-2": 0}, "capture_of_a_carrier": {"charge_before": 0, "captures": "electron", "zero_phonon_line_eV": 0.95, "relaxation_energy_eV": 0.06, "mean_phonon_energy_meV": null, "huang_rhys_factor": null, "classical_barrier_to_nonradiative_capture_eV": null, "emission_peak_if_radiative_eV": 0.89, "emission_width_at_300_K_eV": 0.13}}, "structure": {"cell": {"a": 3.171, "c": 24.954}, "sites": [["W", "1a", 0, 0, 0], ["W", "2h", "1/3", "2/3", 0.2503], ["Mo", "1b", 0, 0, 0.5], ["S", "2g", 0, 0, 0.1877], ["S", "2g", 0, 0, 0.3129], ["S", "2h", "1/3", "2/3", 0.0626], ["S", "2h", "1/3", "2/3", 0.4376]], "relaxed_in": "r²SCAN+rVV10", "starting_structure": "an ordered model of a disordered alloy, made by putting other elements into a structure from the Materials Project or the Crystallography Open Database and relaxing it with the learned potential PET-OMat"}, "ground_state": {"method": "r²SCAN+rVV10", "program": "our DFT code", "energy_above_hull_meV_per_atom": 0, "magnetic_order": "none"}, "notes_on_the_results": {"notes": ["Charges from +2 to −4 were calculated, in a supercell of 108 atoms whose images lie 9.5 Å apart. There, at one mean-value k-point, away from Γ, VASP relaxed 78 defect structures with PBEsol, and then, with r²SCAN+rVV10, the best at each charge that the defect held. A relaxation stops, often at its first step in the second functional, once it is predicted to gain under 4 meV more in the first or 8 meV in the second, and that gain is counted. One that runs out of steps may have up to 50 meV left. The size correction (after Kumagai and Oba) uses a static permittivity taken as 5.5 to 13.7 by axis. In our DFT code's perturbation theory with r²SCAN a polar vibration is too near zero in frequency to fix the permittivity, and that vibration is taken as real and very soft. Each of two sites of W had its own search through the charges. The numbers here are for the site W1, on which the defect costs least in r²SCAN+rVV10, to within 0.1 eV, in mid-gap.", "Aligned by the mean electrostatic potential, HSE06's valence-band top lies 0.24 eV below r²SCAN+rVV10's, and its conduction-band bottom 0.09 eV above r²SCAN+rVV10's, whose gap is 0.99 eV with the supercell's settings. These values leave out spin–orbit coupling, which narrows the ground state's gap by 0.02 eV. Unless it is said below, a deep level stays put while those edges move, so its depth changes by that edge's shift.", "With r²SCAN+rVV10, VASP also relaxed the states that are stable or nearly so in a larger supercell, of 228 atoms whose images lie 13.8 Å apart, and corrected them likewise. That changed their energies by −0.03 eV at 0, −0.04 eV at −1 and +0.24 eV at −2. The results include those changes, while the structures, the relaxation that follows a capture and any other state's energy are the first cell's. Counting from the valence-band top, the first cell alone gave (0/−1) at 0.38 eV; (−1/−2) at 0.68 eV. A still larger cell might move (−1/−2) by up to as much again, either way.", "At a charge of −2, its 6 nearest S (at first 2.41 Å away) move by under 0.05 Å on average. At a charge of −1, with one unpaired electron and 74% of the atoms' spin on four W, its 6 nearest S (at first 2.41 Å away) move by under 0.05 Å on average. At a charge of 0, its 6 nearest S (at first 2.41 Å away) move about 0.05 Å outwards.", "At a charge of 0 the defect can capture an electron from the conduction-band bottom, which frees 0.95 eV. The atoms then move, by 3.8 amu^½ Å in mass-weighted distance, and give 0.06 eV to phonons, so the emission peaks at 0.89 eV. They relax too little within the cell for the phonons' energy to be told from noise, but by a classical estimate the band is 0.13 eV wide at half its height at 300 K. As it came, that energy is 31 meV, for a Huang–Rhys factor of 1.9, which is only for information. The two states' parabolas cross 3.3 eV up, which is the classical barrier to capture without light. Any error in HSE06's gap passes into these energies. With so little relaxation the barrier can't be told from noise either. In our tests in GaN, this method's emission peaks were 0.15 to 0.9 eV too low.", "At a charge of −2 or above, the vacancy's holes can bond the anions around it in many ways. So further starting structures brought those anions together, or moved one towards the empty site. The most promising new structures, if any, were also relaxed in r²SCAN+rVV10, and count where it finds them clearly lower. A still lower one isn't ruled out. Not every starting structure settled in the search for a distortion that traps a hole at a charge of −2, so a lower state at a charge of −1 may have been missed.", "The levels on the other site are only for information, and are from r²SCAN+rVV10's energies in the first supercell, counted from HSE06's valence-band top. On W2 it costs 0.03 eV less in mid-gap, and has (0/−1) at 0.37 eV; (−1/−2) at 0.78 eV.", "The remaining notes are on the crystal's structure and ground state.", "At its size, the gap in r²SCAN+rVV10 is typically 20 to 40% too narrow, by our tests, and can be under half the real one."]}, "run_times": {"this_property": ["Our DFT code, r²SCAN single point, 2 runs (12 atoms): 8 s (49 k-points) and 18 s (288 k-points) on 4 vCPUs (AMD EPYC).", "Our DFT code, r²SCAN single point with band energies (12 atoms, 200 k-points, bands at 91 k-points): 10 s on 16 vCPUs (AMD EPYC).", "Our DFT code, r²SCAN single point with band energies, 2 runs (12 atoms): 12 s (162 k-points, bands at 4 k-points) and 16 s (200 k-points, bands at 13 k-points) on 4 vCPUs (AMD EPYC).", "Our DFT code, HSE06 single point with band energies (12 atoms, 162 k-points, bands at 1 k-point): 61 s on 16 vCPUs (AMD EPYC).", "Our DFT code, HSE06 single point (12 atoms, 162 k-points): 59 s on 16 vCPUs (AMD EPYC).", "Our DFT code, r²SCAN DFPT Γ-point phonons, permittivity and Born charges with their ground state (12 atoms, 162 k-points, further k-points of its own for the field's response): 52 s on 16 vCPUs (AMD EPYC).", "pydefect, finite-size charge corrections, 69 runs: 2 to 5 s each on 4 vCPUs, summing to 3.3 min.", "Its runs, timed or not, include those on the perfect crystal, and any on an element, but not those behind its hull of competing phases."]}}